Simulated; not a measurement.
{"formula": "Ba6Ge2O", "space_group": "P2_1/c", "property": "effective masses", "method": {"name": "r²SCAN without spin–orbit coupling or phonons, as the bare bands' conductivity masses, averaged over each edge's carriers at 300 K", "program": "The DFT code and BoltzTraP2 26.3.1"}, "notes": ["A carrier's mass is the harmonic mean over directions.", "The distance to the next band is the least at one k-point, among the states within 0.1 eV of the edge.", "Coordinates of k are in the reciprocal axes of the conventional cell."], "caution": "Some of these results are doubtful; see the notes after them.", "structure": {"cell": {"a": 7.612, "b": 8.134, "c": 13.375, "beta": 124.53}, "sites": [["Ba", "4e", 0.1277, 0.2018, 0.4436], ["Ba", "4e", 0.2391, 0.6804, 0.4469], ["Ba", "4e", 0.3415, 0.0317, 0.2383], ["Ge", "4e", 0.2251, 0.0712, 0.7495], ["O", "2a", 0, 0, 0]], "relaxed_in": "r²SCAN", "starting_structure": "a calculated one from the Alexandria database"}, "values": {"electron_mass_mₑ": 0.73, "electron_masses_by_direction_mₑ": {"at 23° from [101]": 0.53, "along b": 0.71, "at 13° from [10−1]": 1.2}, "electron_density_of_states_mass_mₑ": 0.72, "effective_density_of_conduction_states_at_300_K_per_cm3": 1.5e+19, "conduction_bottom_at": "zone-boundary point k = (0.5, 0, 0)", "distance_to_the_next_conduction_band_eV": 0.05, "hole_mass_mₑ": 2.0, "hole_masses_by_direction_mₑ": {"at 25° from [101]": 1.2, "along b": 3.0, "at 11° from [10−1]": 3.0}, "hole_density_of_states_mass_mₑ": 2.0, "effective_density_of_valence_states_at_300_K_per_cm3": 7.3e+19, "valence_top_at": "zone-boundary point k = (0.5, 0, 0)", "distance_to_the_next_valence_band_eV": 0.0}, "ground_state": {"method": "r²SCAN", "program": "dft", "energy_above_hull_meV_per_atom": null, "magnetic_order": "none"}, "notes_on_the_results": {"notes": ["The gap of these bands, 0.19 eV, is well under HSE06's with spin–orbit coupling, 0.35, so their edges may be other states than the real ones, or have other shapes.", "The remaining notes are on the crystal's structure and ground state.", "In r²SCAN, a gap as narrow as this crystal's is often half the real one, or less."], "on_the_method": {"known_error": "These bands' gap is far from HSE06's, which our tests don't cover, and a light band's mass can then be off by a factor of two or more."}}, "run_times": {"this_property": ["r²SCAN single point with band energies, 5 runs (18 atoms, 36 k-points): from 17 s (bands at 30 k-points) to 77 s (bands at 256 k-points) on 16 vCPUs (AMD EPYC), summing to 4.3 min.", "BoltzTraP2, band interpolation and Boltzmann transport (18 atoms, 9 bands, 481 irreducible k-points): 3 s on 4 vCPUs (AMD EPYC).", "Together these used 70 vCPU-minutes."]}}